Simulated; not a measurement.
{"formula": "K2Cd(CN)4", "space_group": "Fd-3m", "property": "the elastic constants, and the bulk, shear and Young's moduli", "method": {"name": "small strains, starting from the crystal as relaxed in BEEF-vdW", "program": "VASP 6.6.1", "run_in": "BEEF-vdW", "as_run": ["VASP strained the relaxed crystal, in BEEF-vdW."], "in_general": "The cell is strained slightly along each independent direction, its atoms are relaxed, and the elastic constants are read from the stresses, in the ground state's own method and magnetic order. The moduli are Hill's means for a dense polycrystal at 0 K. They say how a perfect crystal gives at first, and nothing of when it yields or breaks. Our DFT code, VASP or ABINIT gives the forces and stresses, and our own scripts fit the constants to them. Outside our DFT code they also relax the atoms, and they correct VASP's stress for its cutoff."}, "notes": ["VASP strained the relaxed crystal, in BEEF-vdW."], "structure": {"origin_choice": 2, "cell": {"a": 13.11}, "sites": [["K", "16c", 0, 0, 0], ["Cd", "8b", 0.375, 0.375, 0.375], ["C", "32e", 0.2761, 0.2761, 0.2761], ["N", "32e", 0.2246, 0.2246, 0.2246]], "relaxed_in": "BEEF-vdW", "starting_structure": "a calculated one from the Materials Project"}, "values": {"bulk_modulus_in_GPa": 16, "shear_modulus_in_GPa": 3, "Young's_modulus_in_GPa": 7}, "notes_on_the_results": {"notes": ["Elastic constants in GPa (atoms relaxed under strains of about 1%): C₁₁ = 20.5, C₁₂ = 13.9, C₄₄ = 2.1.", "A polycrystal, by Hill's mean: bulk modulus 16.1 GPa, shear modulus 2.5 GPa, Young's modulus 7.2 GPa, Poisson's ratio 0.43."]}, "run_times": {"this_calculation": ["The learned potential PET-OMat, finite-difference Hessian to precondition DFT's relaxation, 3 runs (22 atoms): 10 to 11 s each on 4 vCPUs (AMD EPYC), summing to 31 s.", "VASP, BEEF-vdW relaxation in a fixed cell for the elastic constants, 3 runs (22 atoms, 4×4×4 k-mesh): from 2.1 min (2 steps) to 16 min (7 steps) on 32 vCPUs (Intel Xeon), summing to 30 min.", "Together these used 16 vCPU-hours."]}}